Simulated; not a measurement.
{"formula": "CaY2Pd", "space_group": "Cmcm", "property": "plasma frequency and Fermi velocity", "method": {"name": "r²SCAN", "program": "The DFT code and BoltzTraP2 26.3.1", "known_error": "In our tests on 28 metals, its plasma frequencies missed the measured ones by 13% in the median and were mostly too high, most of all in the magnets Fe and FeSn, at 1.7 and 2.6 times the measured."}, "notes": ["BoltzTraP2 interpolated the bands from 420 irreducible k-points. The sums over the Fermi surface are at 300 K, without spin–orbit coupling. The plasma frequency is Drude's, unscreened. All electrons are taken to have one mean free path λ, which isn't calculated. Correlations that make electrons heavier are left out.", "These are the figures of the magnetic order that is given, and can change much with that order.", "The remaining notes are on the crystal's structure and ground state.", "r²SCAN can give a metal moments that are too large, or that the real one lacks, and can choose the wrong order."], "caution": "The crystal's structure or ground state is in some doubt; see the notes after the results.", "values": {"plasma_frequency_eV": 2.07, "rms_fermi_velocity_1e5_m_per_s": 2.36, "resistivity_times_mean_free_path_1e-16_ohm_m2": 29.0, "lowest_plasma_frequency_eV": 1.7, "highest_plasma_frequency_eV": 2.29, "resistivity_times_mean_free_path_along_best_axis_1e-16_ohm_m2": 25.2, "resistivity_times_mean_free_path_along_worst_axis_1e-16_ohm_m2": 40.8, "spin_polarisation_of_current_percent": -8}, "structure": {"cell": {"a": 3.904, "b": 12.59, "c": 9.486}, "sites": [["Ca", "4c", 0, 0.0722, 0.25], ["Y", "8f", 0, 0.3558, 0.0619], ["Pd", "4c", 0, 0.7623, 0.25]], "relaxed_in": "r²SCAN", "starting_structure": "a calculated one from the Alexandria database"}, "ground_state": {"method": "r²SCAN", "program": "dft", "energy_above_hull_meV_per_atom": 67, "magnetic_order": "ferromagnetic", "kind_of_order_is_decided_in_this_method": false}, "notes_on_the_results": {"notes": ["The plasma frequency is 2.29 eV along a, 2.16 along c and 1.70 along b, with a root mean square of 2.07.", "The resistivity times λ is 25.2 × 10⁻¹⁶ Ω m² along a, 25.5 along c and 40.8 along b, with a harmonic mean of 29.0.", "The mean plasma frequency is 1.40 eV for the majority spin and 1.52 eV for the minority spin, which add in squares. In these sums the two spins have 0.47 and 0.39 states per eV and atom, with root-mean-square velocities of 2.16 and 2.58 × 10⁵ m/s. With one relaxation time, the current's spin polarisation is 8%, in favour of the minority spin.", "The remaining notes are on the crystal's structure and ground state.", "The magnetic order is undecided, since a rougher run with opposed spins, which are slight within the atomic spheres, ended near or below parallel spins and wasn't followed up."]}, "run_times": {"this_property": ["r²SCAN single point with band energies, 5 runs (8 atoms, 480 k-points, spin-polarised): from 26 s (bands at 168 k-points) to 44 s (bands at 320 k-points) on 16 vCPUs (AMD EPYC), summing to 3.0 min.", "BoltzTraP2, band interpolation and Boltzmann transport, 3 runs (8 atoms): from 5 s (15 bands, 68 irreducible k-points) to 6 s (16 bands, 420 irreducible k-points) on 4 vCPUs (AMD EPYC), summing to 17 s.", "Together these used 49 vCPU-minutes."]}}